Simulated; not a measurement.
{"formula": "Rb2FeNpO6", "space_group": "Fm-3m", "property": "magnetic ground state among collinear orders", "method": {"name": "r²SCAN+U (U = 2.5 eV on Fe)", "program": "dft", "known_error": "On oxides and halides with a U in our tests, it told rightly whether a magnet has a net moment or is an antiferromagnet in 158 of 184, missed measured ordered moments by 0.3 μB on average, and gave an order to 10 of 11 that really have none."}, "notes": ["The moments are spins alone, and a site's is that within a sphere whose radius is about 0.4 of its atom's shortest bond.", "The values with spin–orbit coupling rest on a further run, with no atom moved and the spins started along c. All the others leave it out.", "In our tests on oxides, the gap in r²SCAN with a U missed measured ones by 0.5 eV on average, and was about as often too wide as too narrow.", "With spin–orbit coupling a gap in r²SCAN+U is usually too narrow, so it needn't be nearer the real one than the gap without."], "caution": "Some of these results are doubtful; see the notes after them.", "values": {"magnetic_order": "antiferromagnetic", "kind_of_order_is_decided_in_this_method": true, "net_moment_μB_per_formula_unit": 0.0, "site_moments_μB": {"Fe": [4.01, -4.01], "Np": [0.07, -0.07], "O": [0.06, -0.06]}, "with_spin_orbit": {"sizes_of_spin_moments_μB": {"Fe": 4.0}}, "without_it_on_the_same_k_points": {"sizes_of_spin_moments_μB": {"Fe": 4.01}}, "list_of_orders": [{"order": "the ground state's order (spins opposed in 2/3 of the Fe–Fe pairs at 5.81 Å)", "energy_meV_per_magnetic_atom": -4.9}, {"order": "parallel spins", "energy_meV_per_magnetic_atom": 0}, {"order": "spins opposed in half of the Fe–Fe pairs at 5.81 Å", "energy_meV_per_magnetic_atom": 15.3}, {"order": "no moments", "energy_meV_per_magnetic_atom": 3047}]}, "structure": {"cell": {"a": 8.215}, "sites": [["Rb", "8c", 0.25, 0.25, 0.25], ["Fe", "4a", 0, 0, 0], ["Np", "4b", 0.5, 0.5, 0.5], ["O", "24e", 0.2524, 0, 0]], "relaxed_in": "r²SCAN+U (U = 2.5 eV on Fe)", "starting_structure": "a calculated one from the Alexandria database"}, "ground_state": {"method": "r²SCAN+U", "program": "dft", "energy_above_hull_meV_per_atom": 103}, "notes_on_the_results": {"notes": ["By their coarse meshes of k-points, the list's energies can be several meV off.", "Spins are opposed in 2/3 of the Fe–Fe pairs at 5.81 Å and in none at 8.21 Å. The spins form alternating (100) layers, 4.1 Å apart.", "This is the lowest state found from four collinear starts. The list's distances and energies, per Fe, are from rougher runs with fewer k-points, on the structure relaxed from parallel spins. With the full k-points, and relaxed only where that promised a gain, this state lies 4.6 meV per Fe below parallel spins. Relaxing this order promised next to no gain, so its structure is the one to which the parallel start relaxed. In the list, the state at +3047 is a metal."]}}